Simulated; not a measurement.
{"material": "amorphous SiO₂/largely crystalline HfO₂ with an oxide layer of 75% Nb and 25% Sc", "family": "dipole layers between amorphous silica and largely crystalline hafnia", "design": {"dopant": "Sc", "codopant": "Nb", "share": 75}, "added_cations_1e14_per_cm2": {"Nb": 5.44, "Sc": 1.81}, "method": "Learned potentials made this structure. NEP89 quenched the two films, and PET-MAD relaxed them, and then, with every mass set to 25 u, melted the middle of the stack at 5000 K, held it at 3200 K for 4.5 ps, cooled it to 1400 K in 9 ps and then to 100 K, and relaxed it. r²SCAN at 500 eV (PAW, Γ point, dipole correction) then relaxed it for up to 12 steps, towards 0.12 eV/Å. Atoms tagged 0 stayed where the potentials put them, and those tagged 2 moved as one body. The undoped stacks' and crystalline oxides' values were calculated beforehand in the DFT code, with the same PAW files. A threshold shift is the vacuum step of a blank, which is the same stack with a layer of HfO₂, less this stack's.", "check_against_measurements": "This method missed its check: for six elements, differences between mean shifts were 0.32 V off, where 0.25 was allowed and predicting no change gives 0.44. That supports a large change's direction, and not its size. The other quantities are unchecked. No measured shift was compared for Nb. Measured with Sc alone, in other stacks: −0.05 V for a whole film of its oxide, with fixed charge taken out (Adachi et al., ECS Transactions 11(4), 157, 2007).", "limits": "There is no silicon channel, gate metal or fixed charge, and the layer was put at the interface by hand. The potentials have no explicit long-range electrostatics. PET-MAD's energies favour large dipoles more than r²SCAN's do, so it probably exaggerates differences between layers. The slab's free faces can set its gap. The melt's height is fixed by an assumed volume for each oxide, which the added thickness mostly repeats.", "note": "This is one small glass. Its step scatters from glass to glass by 0.6 to 1.2 V, depending on the layer, so only the mean of many is a prediction. A state's shares are as the DFT code divides it among the atoms, and another division would give other shares.", "zero_of_the_shifts": "The blank only adds HfO₂ to HfO₂, which should shift nothing, yet its vacuum step lies 0.26 ± 0.05 V from that of the stack with no layer, for an unknown cause. So the zero of these shifts is unsure by about that much, and those from the blank were mostly more negative than the measured ones. This layer's mean shift is negative from the blank and positive from the stack with no layer, so the calculation doesn't show which way it moves a threshold.", "threshold_shift_of_all_cells_V": {"mean": -0.205, "standard_error": 0.066, "cells": 126, "mean_from_the_stack_with_no_layer": 0.056}, "r2SCAN": {"vacuum_step_hafnia_less_silica_eV": -1.301, "slab_gap_eV": 3.336, "highest_filled_state_shares": {"Si": 0.0, "O": 0.95, "Hf": 0.05, "Nb": 0.0, "Sc": 0.0}, "lowest_empty_state_shares": {"Si": 0.0, "O": 0.3, "Hf": 0.03, "Nb": 0.64, "Sc": 0.02}, "threshold_shift_V": 0.45, "largest_force_left_eV_per_angstrom": 0.076, "dopants": {"Nb": {"effective_coordination_number": 4.71, "oxygen_bond_angstrom": 1.931, "share_of_its_oxygens_on_Si": 0.12, "share_of_its_oxygens_on_Hf": 0.62}, "Sc": {"effective_coordination_number": 4.64, "oxygen_bond_angstrom": 2.084, "share_of_its_oxygens_on_Si": 0.18, "share_of_its_oxygens_on_Hf": 0.64}}, "Si_O_Si_bridges": 45, "oxygens_on_one_Si": 6, "O_O_bonds": 0}, "structure_from_the_learned_potentials": {"cell_angstrom": [10.5, 10.5, 30.0], "elements": "Si O Si O O O O O O Si O O O O Si Si O Si O Si O O O O Si O Si Si O O Si O O Si Si Si O O O Si O Si O O O Si Si Si Si O O O O O O O O O O O Si Si O O Si O O Si O O O O O O O Hf Hf O O Hf O O O Hf O O Hf O Hf O O Hf O Hf O O Hf Hf O O Hf O O Hf O O O O Hf Hf Hf O O O O O Hf O Hf O O O O O O O O Hf Hf O O O Hf Hf Hf O O O O O O Hf Hf O Nb Nb O O O Nb O O O O O O O O O O Sc O O Sc O O O Nb Nb Nb", "tags": "00010100001101010001111001111001111101100101001000011001000111011110001111212111112121212121211111221211212122221112212222211211122122121222122211111111111111111111111111", "positions_angstrom": [[9.522, 5.212, 6.645], [1.116, 10.161, 7.856], [8.882, 2.516, 6.638], [4.619, 8.759, 13.115], [2.77, 6.05, 5.813], [8.452, 5.226, 12.541], [8.828, 3.955, 5.861], [6.67, 3.954, 9.211], [2.35, 8.626, 5.931], [1.227, 9.735, 6.266], [9.764, 7.98, 15.419], [9.934, 6.231, 10.491], [7.623, 1.512, 6.371], [4.506, 7.996, 10.539], [9.323, 7.994, 6.585], [3.468, 4.438, 9.337], [2.025, 3.406, 5.55], [4.542, 7.228, 9.096], [2.175, 1.933, 7.601], [2.834, 0.8, 11.276], [6.799, 10.21, 10.851], [0.81, 1.985, 9.762], [8.399, 1.056, 17.32], [5.944, 7.46, 8.277], [6.15, 8.318, 6.897], [4.32, 0.474, 11.748], [9.957, 7.836, 13.824], [9.812, 7.649, 9.71], [2.888, 0.46, 9.682], [8.635, 5.38, 8.013], [1.447, 2.0, 6.144], [6.135, 0.51, 13.415], [6.233, 2.162, 11.146], [7.483, 6.422, 13.081], [9.586, 4.95, 11.431], [1.331, 3.135, 10.844], [1.71, 0.561, 5.423], [4.269, 3.091, 9.696], [6.158, 6.746, 12.229], [3.375, 7.465, 6.381], [9.518, 6.581, 5.803], [5.937, 0.702, 11.814], [7.717, 8.217, 6.477], [4.421, 5.692, 9.607], [3.365, 7.484, 8.006], [2.111, 4.739, 6.526], [0.192, 9.685, 11.56], [8.258, 4.146, 8.988], [6.875, 0.624, 7.538], [3.033, 4.495, 7.822], [9.944, 7.774, 8.091], [8.472, 7.676, 13.16], [0.37, 4.012, 11.898], [5.924, 9.937, 6.99], [8.842, 2.826, 8.236], [9.442, 0.031, 10.871], [4.935, 7.755, 5.926], [0.576, 4.932, 7.025], [10.242, 9.147, 5.897], [0.467, 8.524, 10.45], [8.159, 9.949, 10.003], [5.816, 2.668, 9.658], [5.98, 1.523, 8.53], [8.365, 8.334, 10.0], [4.677, 7.477, 12.112], [8.907, 3.935, 10.409], [4.407, 8.909, 15.712], [1.67, 0.915, 8.753], [10.326, 1.927, 6.266], [8.086, 10.448, 8.383], [2.086, 4.396, 10.164], [3.526, 6.424, 12.565], [0.78, 5.414, 16.868], [1.582, 10.445, 11.8], [1.46, 4.668, 24.572], [8.656, 10.328, 19.01], [8.465, 6.113, 23.042], [6.115, 1.459, 18.701], [2.978, 5.997, 15.602], [10.361, 7.705, 20.468], [4.969, 8.832, 20.743], [8.066, 3.902, 20.57], [6.708, 2.277, 22.566], [3.178, 7.584, 20.394], [1.454, 2.224, 24.51], [1.19, 2.766, 16.947], [3.209, 3.52, 24.149], [8.576, 3.664, 16.072], [6.71, 3.527, 24.153], [3.661, 8.896, 18.535], [4.963, 9.918, 24.569], [3.064, 2.328, 20.429], [10.207, 7.52, 22.552], [4.944, 10.286, 19.332], [8.366, 1.218, 20.594], [1.534, 8.873, 20.171], [10.414, 2.36, 20.312], [3.59, 7.545, 16.912], [6.713, 10.247, 22.756], [8.466, 9.925, 24.567], [10.312, 7.212, 17.136], [3.213, 4.991, 22.757], [1.835, 0.252, 16.56], [6.861, 7.949, 20.524], [10.21, 10.246, 22.745], [2.253, 3.614, 14.839], [3.208, 2.27, 22.561], [10.406, 9.2, 13.071], [4.963, 0.861, 23.047], [10.213, 8.774, 24.135], [1.461, 0.858, 23.034], [10.202, 2.274, 22.555], [6.786, 6.383, 19.256], [6.784, 9.382, 18.95], [8.647, 8.966, 20.652], [8.461, 2.232, 24.518], [4.963, 6.109, 23.046], [5.425, 6.178, 17.01], [3.215, 8.772, 24.139], [6.723, 7.525, 22.56], [3.217, 7.518, 22.556], [3.215, 10.243, 22.748], [4.957, 4.67, 24.577], [3.859, 3.778, 17.61], [5.028, 1.08, 20.962], [1.463, 7.477, 24.505], [8.53, 6.422, 20.926], [5.383, 2.492, 17.095], [5.037, 5.262, 19.064], [8.473, 7.481, 24.517], [6.712, 4.997, 22.763], [1.656, 8.048, 17.146], [8.461, 0.865, 23.04], [1.462, 6.104, 23.038], [6.599, 2.502, 20.409], [4.956, 2.227, 24.523], [1.509, 6.485, 20.982], [4.968, 7.478, 24.515], [8.462, 4.675, 24.574], [10.212, 4.991, 22.753], [4.816, 3.577, 20.227], [6.718, 8.775, 24.145], [10.209, 3.521, 24.145], [1.464, 9.918, 24.56], [8.441, 5.227, 19.244], [6.905, 5.217, 16.269], [0.524, 6.627, 13.55], [8.424, 5.96, 17.273], [9.538, 3.484, 18.612], [4.57, 10.259, 14.397], [4.898, 1.025, 15.916], [2.913, 0.632, 14.121], [1.534, 3.47, 19.983], [2.425, 2.324, 11.732], [6.014, 3.676, 15.677], [1.452, 1.153, 21.009], [7.063, 6.027, 14.607], [10.339, 1.573, 15.131], [3.357, 6.332, 18.672], [4.819, 6.262, 20.867], [1.631, 9.957, 18.437], [3.248, 0.958, 18.96], [10.494, 0.906, 18.895], [2.199, 5.64, 13.696], [9.951, 8.817, 18.427], [10.093, 6.25, 19.067], [6.655, 4.065, 18.246], [1.635, 1.539, 15.343], [2.26, 4.395, 16.588], [9.555, 2.456, 16.924]]}, "structure_after_r2SCAN": {"cell_angstrom": [10.5, 10.5, 30.0], "elements": "Si O Si O O O O O O Si O O O O Si Si O Si O Si O O O O Si O Si Si O O Si O O Si Si Si O O O Si O Si O O O Si Si Si Si O O O O O O O O O O O Si Si O O Si O O Si O O O O O O O Hf Hf O O Hf O O O Hf O O Hf O Hf O O Hf O Hf O O Hf Hf O O Hf O O Hf O O O O Hf Hf Hf O O O O O Hf O Hf O O O O O O O O Hf Hf O O O Hf Hf Hf O O O O O O Hf Hf O Nb Nb O O O Nb O O O O O O O O O O Sc O O Sc O O O Nb Nb Nb", "tags": "00010100001101010001111001111001111101100101001000011001000111011110001111212111112121212121211111221211212122221112212222211211122122121222122211111111111111111111111111", "positions_angstrom": [[9.522, 5.212, 6.645], [1.116, 10.161, 7.856], [8.882, 2.516, 6.638], [4.654, 8.726, 13.043], [2.77, 6.05, 5.813], [8.466, 5.2, 12.51], [8.828, 3.955, 5.861], [6.67, 3.954, 9.211], [2.35, 8.626, 5.931], [1.227, 9.735, 6.266], [9.757, 7.913, 15.268], [9.946, 6.193, 10.454], [7.623, 1.512, 6.371], [4.492, 8.031, 10.502], [9.323, 7.994, 6.585], [3.475, 4.437, 9.335], [2.025, 3.406, 5.55], [4.542, 7.228, 9.096], [2.175, 1.933, 7.601], [2.887, 0.786, 11.242], [6.849, 10.214, 10.831], [0.811, 1.972, 9.76], [8.469, 1.071, 17.106], [5.944, 7.46, 8.277], [6.15, 8.318, 6.897], [4.38, 0.466, 11.701], [9.997, 7.802, 13.686], [9.823, 7.624, 9.703], [2.929, 0.484, 9.642], [8.635, 5.38, 8.013], [1.447, 2.0, 6.144], [6.208, 0.491, 13.376], [6.266, 2.173, 11.135], [7.519, 6.445, 12.96], [9.609, 4.924, 11.413], [1.35, 3.111, 10.838], [1.71, 0.561, 5.423], [4.278, 3.093, 9.693], [6.195, 6.739, 12.099], [3.375, 7.465, 6.381], [9.518, 6.581, 5.803], [5.993, 0.706, 11.783], [7.717, 8.217, 6.477], [4.419, 5.696, 9.613], [3.365, 7.484, 8.006], [2.111, 4.739, 6.526], [0.244, 9.66, 11.51], [8.258, 4.146, 8.988], [6.875, 0.624, 7.538], [3.033, 4.495, 7.822], [9.944, 7.774, 8.091], [8.536, 7.68, 12.958], [0.386, 3.979, 11.888], [5.924, 9.937, 6.99], [8.842, 2.826, 8.236], [9.501, 0.009, 10.82], [4.935, 7.755, 5.926], [0.576, 4.932, 7.025], [10.242, 9.147, 5.897], [0.499, 8.472, 10.433], [8.198, 9.935, 9.983], [5.822, 2.668, 9.653], [5.98, 1.523, 8.53], [8.385, 8.32, 9.997], [4.708, 7.455, 12.04], [8.92, 3.908, 10.4], [4.506, 8.923, 15.626], [1.67, 0.915, 8.753], [10.326, 1.927, 6.266], [8.086, 10.448, 8.383], [2.098, 4.383, 10.173], [3.576, 6.382, 12.468], [0.822, 5.39, 16.696], [1.639, 10.409, 11.722], [1.539, 4.711, 24.356], [8.732, 10.345, 18.806], [8.545, 6.156, 22.826], [6.204, 1.471, 18.498], [3.017, 5.969, 15.438], [10.432, 7.732, 20.258], [5.048, 8.866, 20.538], [8.172, 3.914, 20.388], [6.788, 2.32, 22.35], [3.243, 7.615, 20.189], [1.533, 2.267, 24.294], [1.258, 2.752, 16.771], [3.288, 3.563, 23.932], [8.629, 3.684, 15.862], [6.789, 3.57, 23.937], [3.715, 8.901, 18.352], [5.042, 9.961, 24.353], [3.147, 2.356, 20.209], [10.286, 7.563, 22.335], [5.024, 10.296, 19.118], [8.445, 1.239, 20.381], [1.6, 8.899, 19.971], [10.499, 2.384, 20.093], [3.631, 7.529, 16.74], [6.792, 10.29, 22.54], [8.545, 9.968, 24.351], [10.379, 7.199, 16.97], [3.292, 5.034, 22.541], [1.807, 0.239, 16.359], [6.936, 7.981, 20.314], [10.289, 10.289, 22.529], [2.338, 3.588, 14.687], [3.287, 2.313, 22.345], [10.485, 9.197, 13.029], [5.043, 0.904, 22.831], [10.292, 8.817, 23.919], [1.54, 0.901, 22.818], [10.281, 2.317, 22.339], [6.861, 6.392, 19.069], [6.861, 9.393, 18.733], [8.717, 8.998, 20.457], [8.541, 2.275, 24.302], [5.043, 6.152, 22.829], [5.474, 6.181, 16.846], [3.294, 8.815, 23.923], [6.803, 7.568, 22.344], [3.296, 7.561, 22.34], [3.294, 10.286, 22.532], [5.036, 4.713, 24.361], [3.921, 3.785, 17.463], [5.11, 1.098, 20.742], [1.542, 7.52, 24.288], [8.603, 6.452, 20.721], [5.433, 2.504, 16.924], [5.101, 5.282, 18.882], [8.552, 7.524, 24.301], [6.792, 5.041, 22.547], [1.709, 8.043, 16.946], [8.54, 0.908, 22.824], [1.542, 6.147, 22.822], [6.688, 2.52, 20.201], [5.035, 2.27, 24.306], [1.585, 6.516, 20.766], [5.048, 7.521, 24.299], [8.542, 4.718, 24.358], [10.291, 5.034, 22.537], [4.907, 3.598, 20.041], [6.798, 8.818, 23.929], [10.288, 3.564, 23.928], [1.543, 9.961, 24.343], [8.514, 5.236, 19.06], [6.954, 5.225, 16.11], [0.549, 6.586, 13.396], [8.488, 5.947, 17.095], [9.604, 3.494, 18.402], [4.62, 10.24, 14.29], [4.862, 1.052, 15.788], [2.958, 0.575, 13.971], [1.618, 3.492, 19.752], [2.451, 2.299, 11.715], [6.073, 3.683, 15.507], [1.542, 1.187, 20.788], [7.092, 6.126, 14.498], [10.403, 1.624, 14.904], [3.411, 6.339, 18.491], [4.896, 6.298, 20.66], [1.713, 9.998, 18.248], [3.336, 0.986, 18.733], [10.566, 0.908, 18.702], [2.23, 5.579, 13.553], [10.008, 8.806, 18.25], [10.172, 6.238, 18.89], [6.732, 4.083, 18.075], [1.692, 1.539, 15.142], [2.308, 4.382, 16.45], [9.612, 2.474, 16.696]]}, "run_times": ["melt and quench of 2 cells with the learned potential PET-MAD, 64 runs (170 atoms): 2,147 to 6,907 s each on 4 vCPUs (AMD EPYC, Intel Xeon).", "r²SCAN relaxation, 126 runs (170 atoms): 148 to 974 s each on 16 vCPUs (AMD EPYC, Intel Xeon).", "HSE06 single point, 4 runs (170 atoms): 543 to 800 s each on 16 vCPUs (AMD EPYC, Intel Xeon)."]}